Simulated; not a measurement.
{"formula": "CaPaF6", "space_group": "Fm-3m", "property": "magnetic ordering temperature, exchange couplings and magnons", "method": {"name": "r²SCAN fit to collinear orders' energies, with a classical Monte Carlo", "program": "The DFT code and UppASD 6.0.2", "known_error": "Our tests had too few crystals with such spins to give its error."}, "notes": ["These values belong to the calculated collinear order, which may well not be the real one, and another order would have others.", "The couplings are from the energies of collinear orders, with the relaxed crystal held. 10 runs were made, in cells of up to 32 atoms. The k-meshes have 16 to 36 points.", "The remaining notes are on the crystal's structure and ground state.", "Few compounds of Pa have been made, so a missing competing phase is likelier than usual.", "A partly filled 5f shell has several states in r²SCAN, and a calculation can end in one that is up to 0.1 eV per atom above the lowest, with another gap and another ranking of the magnetic orders.", "r²SCAN puts the filled 5f levels of protactinium too high and the empty ones too low, so the real gap may be much wider than r²SCAN's, as it was by 1.5 to 2 eV in our tests of three dioxides.", "With spin–orbit coupling a gap in r²SCAN is usually too narrow, so it needn't be nearer the real one than the gap without.", "r²SCAN can choose the wrong magnetic order, or give one to a crystal that really has none."], "caution": "Some of these results are doubtful; see the notes after them.", "values": {"curie_temperature_K": null}, "structure": {"cell": {"a": 8.911}, "sites": [["Ca", "4a", 0, 0, 0], ["Pa", "4b", 0.5, 0.5, 0.5], ["F", "24e", 0.2529, 0, 0]], "relaxed_in": "r²SCAN", "starting_structure": "a calculated one from the Open Quantum Materials Database"}, "ground_state": {"method": "r²SCAN", "program": "dft", "energy_above_hull_meV_per_atom": 46, "magnetic_order": "ferromagnetic", "kind_of_order_is_decided_in_this_method": false}, "notes_on_the_results": {"notes": ["Because of the f moments of Pa, none of the figures below is given as a value.", "They are fitted to E = −Σ J e·e over pairs of unit vectors, so a positive J favours parallel spins. There are 2 couplings, out to 8.9 Å, which take in those of longer bonds. The fit misses the energies by 0.00 meV per spin, where those energies span 0.01 meV per spin. The spins are Pa 1.0 μB, by the orders' net moments. Spin–orbit coupling is left out, and the functional describes the f moments of Pa badly, so what follows may be far from the truth.", "No coupling reaches 0.01 meV, so its spins are as good as free, and there are no values.", "The remaining notes are on the crystal's structure and ground state.", "The ground state's moments on protactinium are the spins alone, without the orbital moments that spin–orbit coupling brings. The real moments on protactinium, and their order, may be quite different, or they may vanish.", "The magnetic order is undecided, since the lowest states are too close to rank with confidence."]}, "run_times": {"this_property": ["r²SCAN single point, 6 runs (spin-polarised): from 21 s (16 atoms, 36 k-points) to 54 s (32 atoms, 16 k-points) on 4 vCPUs (Intel Xeon), summing to 3.2 min.", "r²SCAN single point, 4 runs (32 atoms, spin-polarised): from 8 s (18 k-points) to 17 s (16 k-points) on 16 vCPUs (Intel Xeon), summing to 53 s.", "Together these used 27 vCPU-minutes."]}}